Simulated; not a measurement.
{"formula": "YSeF", "space_group": "R-3m", "property": "spin–orbit splittings at the band edges", "method": {"name": "r²SCAN with spin–orbit coupling", "program": "dft", "known_error": "In our tests on 11 semiconductors with no atom heavier than tellurium, r²SCAN's split-off energies were typically 5% under the measured ones (in Carrier and Wei, arXiv:cond-mat/0403409), while its gaps are usually too narrow, and its spin splittings have had only one test against measurement (Sakano et al., arXiv:1205.3005)."}, "notes": ["The bands, and so the gap, were made self-consistent with spin–orbit coupling, with no atom moved.", "The crystal has an inversion, which with time reversal keeps every level twofold, so no band's spins are split.", "Coordinates of k are in the reciprocal axes of the conventional cell.", "The remaining notes are on the crystal's structure and ground state.", "The gap in r²SCAN is typically 20 to 30% too narrow, by our tests."], "caution": "The crystal's structure or ground state is in some doubt; see the notes after the results.", "structure": {"cell": {"a": 4.054, "c": 26.816}, "sites": [["Y", "3a", 0, 0, 0], ["Y", "3b", 0, 0, 0.5], ["Se", "6c", 0, 0, 0.107], ["F", "6c", 0, 0, 0.3226]], "relaxed_in": "r²SCAN", "starting_structure": "a calculated one from the Open Quantum Materials Database"}, "values": {"r²SCAN_gap_without_the_coupling_eV": 2.12, "r²SCAN_gap_with_the_coupling_eV": 1.98, "valence_top_at": "Γ", "conduction_bottom_at": "zone-boundary point k = (0, 0.5, 1)", "valence_spin_splitting_meV": 0, "valence_spin_splitting_coefficient_α_eV_Å": 0, "conduction_spin_splitting_meV": 0, "conduction_spin_splitting_coefficient_α_eV_Å": 0}, "ground_state": {"method": "r²SCAN", "program": "dft", "energy_above_hull_meV_per_atom": 35, "magnetic_order": "none"}, "notes_on_the_results": {"notes": ["Without the coupling, neither edge is a threefold level that lies clear of the other bands, so no split-off energy is given.", "The remaining notes are on the crystal's structure and ground state.", "Another structure of this formula, one from the Materials Project in space group P2_1/m, lies 23 meV per atom below the crystal."]}, "run_times": {"this_property": ["r²SCAN+SOC single point with band energies (6 atoms, 100 k-points, with a search for the band edges over many further k-points): 8 s on 16 vCPUs (AMD EPYC)."]}}